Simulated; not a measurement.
{"formula": "LiPbPO4", "space_group": "Pna2_1", "property": "band gap under pressure", "method": {"name": "r²SCAN, from cells of slightly less and more volume with the shape and atoms relaxed, at 0 K", "program": "dft", "known_error": "In our tests of r²SCAN on nine mostly stiff crystals without moments, the gap's dE/d ln V was on average 1.0 eV from the measured one and its dE/dP 7 meV per GPa, though a soft crystal's error per GPa can be many times that."}, "notes": ["The slopes leave out spin–orbit coupling, which can change them.", "The remaining notes are on the crystal's structure and ground state.", "The gap in r²SCAN is typically 20 to 30% too narrow, by our tests.", "With spin–orbit coupling a gap in r²SCAN is usually too narrow, so it needn't be nearer the real one than the gap without."], "caution": "The crystal's structure or ground state is in some doubt; see the notes after the results.", "values": {"gap_slope_with_pressure_meV_per_GPa": -53.2, "gap_slope_with_log_volume_eV": 2.63, "least_direct_gap_slope_with_log_volume_eV": 1.29, "hydrostatic_bulk_modulus_GPa": 49.4}, "structure": {"cell": {"a": 8.004, "b": 18.625, "c": 4.949}, "sites": [["Li", "4a", 0.01, 0.0567, 0.0025], ["Li", "4a", 0.1773, 0.6518, 0.5], ["Pb", "4a", 0.0306, 0.2281, 0.5367], ["Pb", "4a", 0.1752, 0.4463, 0.5552], ["P", "4a", 0.2111, 0.3205, 0.996], ["P", "4a", 0.2332, 0.0712, 0.4996], ["O", "4a", 0.053, 0.3529, 0.8617], ["O", "4a", 0.0845, 0.0328, 0.367], ["O", "4a", 0.1066, 0.5269, 0.9269], ["O", "4a", 0.1365, 0.8656, 0.4184], ["O", "4a", 0.1909, 0.3174, 0.3057], ["O", "4a", 0.2147, 0.0745, 0.8078], ["O", "4a", 0.2302, 0.243, 0.8833], ["O", "4a", 0.248, 0.6478, 0.8824]], "relaxed_in": "r²SCAN", "starting_structure": "a measured one from the Crystallography Open Database"}, "ground_state": {"method": "r²SCAN", "program": "dft", "energy_above_hull_meV_per_atom": 0, "band_gap_eV": 3.98, "band_gap_with_spin_orbit_eV": 3.64, "magnetic_order": "none"}, "notes_on_the_results": {"notes": ["With 2% less and more volume (steps of 0.02 in ln V), and the shape and atoms relaxed, the pressure changes by +1.05 and −0.92 GPa, which is a bulk modulus of 49.4 GPa. Each 1% of volume changes a by 0.48%, b by 0.25% and c by 0.27%.", "The r²SCAN gap changes by −58 meV when squeezed and by +47 meV when stretched, so dE/d ln V is 2.63 eV and dE/dP is −53.2 meV per GPa.", "The least direct gap changes by −29 meV when squeezed and by +22 meV when stretched, so its dE/d ln V is 1.29 eV and its dE/dP is −26.1 meV per GPa.", "The remaining notes are on the crystal's structure and ground state.", "The ground state's band edges weren't searched for again with spin–orbit coupling, so its gap with that may be too wide."]}, "run_times": {"this_property": ["r²SCAN relaxation in a fixed cell, 6 runs (56 atoms, 48 k-points): from 38 s (3 steps) to 3.0 min (5 steps) on 16 vCPUs, summing to 9.8 min.", "r²SCAN single point with band energies, 3 runs (56 atoms, bands at 24 k-points): from 16 s (18 k-points) to 17 s (12 k-points) on 16 vCPUs (AMD EPYC), summing to 50 s.", "Together these used 2.8 vCPU-hours."]}}